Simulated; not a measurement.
{"property": "binding of a point defect to a dislocation", "host": "InP", "host_structure": "zinc-blende", "dislocation": "perfect 60° dislocation", "burgers_vector": "1/2⟨110⟩, 4.18 Å long", "line": "⟨110⟩", "glide_plane": "{111}", "core": "In core", "form": "glide set, with a 5/7 ring and a single period (rings as seen along the line)", "defect": "Cu in place of In", "series": ["Substitutes for In, and its vacancy, at the perfect 60° dislocation (In core) in InP, by defect", "Cu in place of In at the dislocations of InP, by dislocation"], "definition": "The defect's energy in the perfect crystal less that at its best place found at the core, each over the same cell without it, so that a positive value means attraction. The defect is defined by the atoms added and removed, and may take any shape. The main value has the Fermi level at the middle of each method's own gap, and on each side the charge that HSE06 makes stable there, among those found. The cores' own bands keep their filling.", "cell": "A periodic cell of 576 atoms, 16.7 Å long along the line, has two straight dislocations of opposite sign. Each lies 20 Å from the nearest other, and the cell was strained to cancel its mean stress, except along the line. They were begun undissociated, and the cell is too small for widely split partials. The two cores are chemically unlike, and can carry opposite charges, which shifts each one's electrostatic potential. One dislocation takes the defect.", "method": "Plane-wave PAW DFT in our DFT code, at 0 K, with no vibrations or spin–orbit coupling. Every run has a cutoff of 330 eV (the middle of its fade, and below the program's default for many elements) and Gaussian smearing of 0.01 eV. r²SCAN relaxed the structures, at its own lattice. The values in HSE06 and a dielectric-dependent r²SCAN hybrid (10.3% exact exchange, which is 1/ε∞ in r²SCAN) are single points on those. Each supercell's energy follows our DFT code's search for lower electronic states, magnetic ones included. The reference is a perfect supercell of 576 atoms with the same length along the line. Forces are under 0.02 eV/Å, at the k-point (¼, ¼, ¼). Charged cells have Kumagai and Oba's correction, with r²SCAN's static permittivity (a mean of 12.7), and the two cells are aligned by the potential at the atoms farthest from the cores. A charge counts only where our own test finds its carriers bound to the defect, and not spread through the cell or along a core. A carrier that only a hybrid's own relaxation would trap is missed.", "search": "At the core the learned potential PET-MAD made 56 relaxations, from unlike sites and from random leaps. At each charge of the main search another learned potential relaxed 36 starts. DFT relaxed 19 structures: the lowest of those and some sites picked for their strain or bonding, and at other charges its own lowest and some with a bond opened. The perfect crystal was searched likewise, with 7 in DFT.", "known_errors": "This kind of calculation missed its small check against measurements. In Si, r²SCAN binds neutral O 44% and neutral B 90% more strongly than measured, and neutral Au 53% more weakly, though measurements average over sites. A weaker check of sites, mostly against images of nitride alloys, passed with 9 of 10: in eight cases in GaN, AlN and diamond (four from one experiment) r²SCAN puts the solute on the observed side of the core, as its size alone would, and in GaN it picks the dislocation that gathers more Al, but not the one that gathers more Mg. Binding energies in other hosts, and the charge levels, are unchecked. In 15 repeats, a cell with 1.8 times the atoms changed r²SCAN's binding by 0.025 eV (3%) on average, and by up to 0.08 eV (20%) for a charged dopant in GaAs. In 5, a longer line changed it by 0.016 eV (1%) on average. In 29 random cases, two searches from different seeds, one twice as wide and neither with exchanges of atoms, gave main values within 0.05 eV in 25. For a vacancy and an interstitial in SiC they differed by 0.6 and 0.7 eV (19 and 66%). In 6 cases the energy at some charge differed by over 0.1 eV, so the other charges and the levels are less sure. On 67 bindings in 14 semiconductors, r²SCAN in VASP differed by 0.024 eV (2%) on average, and at most by 0.18 eV (43%), for Cu in InP. That leaves out five in which VASP ended in another spin state, and those in which it gave no value. In 58 tests of r²SCAN, PBEsol and RPBE on small cells, these settings gave forces within 0.5% of those at 600 eV with the default cores.", "charge": {"at_the_core": 0, "in_the_perfect_crystal": -2}, "binding_energy_eV": {"r²SCAN": 1.14, "HSE06": 1.55, "dielectric-dependent r²SCAN hybrid": 1.34}, "agreement": "All find attraction. They span 0.41 eV, or 31% of their mean size.", "by_charge": {"+2": {"r²SCAN at the core": "leaves holes in a band", "r²SCAN in the perfect crystal": "leaves holes in a band"}, "+1": {"r²SCAN at the core": "not calculated", "r²SCAN in the perfect crystal": "4 P at 2.32–2.33 Å, 3.0 μB"}, "0": {"r²SCAN at the core": "2 P at 2.14 Å, 0.0 μB", "r²SCAN in the perfect crystal": "4 P at 2.31–2.34 Å, 2.0 μB", "binding_eV": {"r²SCAN": 1.46, "HSE06": 2.05}}, "−1": {"r²SCAN at the core": "2 P + 1 In at 2.17–2.69 Å, 1.0 μB", "r²SCAN in the perfect crystal": "4 P at 2.33 Å, 1.0 μB", "binding_eV": {"r²SCAN": 0.94, "HSE06": 1.16}}, "−2": {"r²SCAN at the core": "2 P + 1 In at 2.22–2.59 Å, 0.0 μB", "r²SCAN in the perfect crystal": "4 P at 2.31 Å, 0.0 μB", "binding_eV": {"r²SCAN": 0.8, "HSE06": 0.9}}}, "charge_levels": {"about": "Transitions between the charges that count, in eV above the perfect crystal's valence edge, so with no shallow, hydrogen-like ones. HSE06 has only the charges that r²SCAN makes stable, or nearly so, in or near its gap, at the core or in the crystal. The core's are given only within the window in which the clean core stays neutral, as judged by the clean array's bands and by opening or forming a bond to trap two carriers, with like trials of one.", "r²SCAN": {"crystal's_gap": 1.03, "in_the_perfect_crystal": {"0/−1": 0.2, "−1/−2": 0.51}, "window": [0.22, 0.89], "at_the_core": {"0/−2": 0.69}, "binding_eV_with_the_Fermi_level_at_the_window's_ends": [1.44, 0.8]}, "HSE06": {"crystal's_gap": 1.36, "in_the_perfect_crystal": {"0/−1": 0.21, "−1/−2": 0.65}, "window": [0.24, 1.2], "at_the_core": {"0/−2": 1.0}, "binding_eV_with_the_Fermi_level_at_the_window's_ends": [2.01, 0.9]}}, "by_place": {"about": "r²SCAN's binding at each unlike place that it relaxed, with the charge 0 there and in the perfect crystal. It leaves out 1 where the defect didn't hold that charge or the other dislocation changed, which may be lower.", "columns": ["x from the core's middle (Å)", "y", "the clean site's volume (% over the crystal's)", "nearest atoms", "binding (eV)"], "rows": [[-0.6, 1.4, 22.7, "2 P at 2.14 Å, with 0 μB, for 2 in the crystal", 1.46], [-0.3, 1.2, 22.7, "2 P + 2 In at 2.20–2.73 Å, with 0 μB, for 2 in the crystal", 1.39], [2.9, 1.0, 2.7, "3 P + 1 In at 2.24–2.72 Å, with 0 μB, for 2 in the crystal", 1.28], [-1.5, 4.2, -5.5, "4 P at 2.27–2.30 Å, with 0 μB, for 2 in the crystal", 0.79]]}, "structures_in_r²SCAN": {"about": "Of the main states. Atoms are given in Å from the guest, with z along the line, and at the core y normal to {111}. The crystal's nearest neighbours are 2.56 Å apart. A Löwdin charge depends on its basis, and suits only a comparison of the two places.", "clean_core": {"period_ang": 4.18, "in_8.35_ang_of_line": {"rings_of_3_4_5_or_7_atoms": {"5": 2, "7": 6}, "atoms_without_their_four_usual_neighbours": {"In bonded to 1 In and 2 P": 2, "In bonded to 1 In and 3 P": 2}}, "shortest_and_longest_bonds_ang": {"In–P": [2.48, 2.73], "In–In": [2.75, 2.75]}, "least_and_greatest_bond_angle_deg": [92, 144]}, "at_the_core": {"ang_from_the_core's_middle": 1.5, "side": "the extra half-plane's (compressed)", "clean_site's_Voronoi_volume_percent_over_the_crystal's": 22.7, "clean_site's_neighbours": {"In": 1, "P": 2}, "electron's_potential_energy_at_the_clean_site_over_the_far_atoms'_eV": -0.26, "nearest_atoms": "2 P at 2.14 Å", "ang_off_its_site": 1.01, "host_atoms_that_moved_over_0.3_bonds": 0, "Lowdin_charge_e": 0.63, "moment_added_to_the_cell_muB": 0.0, "atoms": ["Cu 0.00 0.00 0.00", "P 0.31 2.11 -0.18", "P -1.36 -1.56 0.53", "In 0.48 -0.22 -3.15", "In -2.75 -0.68 -1.53", "In -0.91 2.86 1.92", "In -2.70 -0.65 2.49", "In 3.41 -0.33 1.53", "In -0.95 2.98 -2.19", "In 2.62 2.99 -0.35", "In 3.14 -0.42 -2.60", "P -3.19 1.85 -1.92", "In -0.73 -4.03 0.90", "P -1.56 -1.55 -3.64", "P -3.20 1.86 2.23", "P 4.05 -1.56 -0.55", "P 0.20 2.05 4.06", "P 3.63 2.13 1.80"]}, "in_the_perfect_crystal": {"nearest_atoms": "4 P at 2.31 Å", "ang_off_its_site": 0.0, "host_atoms_that_moved_over_0.3_bonds": 0, "Lowdin_charge_e": 0.76, "moment_added_to_the_cell_muB": 0.0, "charge_correction_eV": 0.22, "atoms": ["Cu 0.00 0.00 0.00", "P -2.18 -0.77 0.00", "P 1.09 -0.77 -1.89", "P 0.00 2.31 0.00", "P 1.09 -0.77 1.89", "In -2.39 -3.29 0.00", "In -3.54 -0.03 -2.00", "In -3.54 -0.03 2.00", "In -1.15 3.35 2.00", "In -1.15 3.35 -2.00", "In 1.20 -3.29 -2.07", "In 1.20 -3.29 2.07", "In 2.31 3.35 0.00", "In 3.50 -0.03 2.07", "In 3.50 -0.03 -2.07", "In 0.05 -0.03 -4.08", "In 0.05 -0.03 4.08"]}}, "run_times": ["r²SCAN relaxation of the host alone in the dipole's cell, with a search for lower electronic states, in our DFT code (576 atoms): 53 s on one H200.", "a search of a defect's sites and shapes, with the learned potential PET-MAD, 2 runs (576 atoms): 194 to 242 s each on 16 vCPUs (AMD EPYC).", "r²SCAN relaxation of the defect in the dipole's cell, with a search for lower electronic states, in our DFT code, 19 runs (576 atoms): 75 to 268 s each on one H100.", "relaxations with a learned potential, and not DFT, 9 runs (576 atoms): 4 to 10 s each on one shared H100.", "r²SCAN relaxation of the host after the guest has left, in the dipole's cell, with a search for lower electronic states, in our DFT code, 4 runs (576 atoms): 57 to 73 s each on one H100.", "HSE06 single point of the defect in the dipole's cell, with a search for lower electronic states, in our DFT code, 3 runs (576 atoms): 138 to 153 s each on one H100.", "HSE06 single point of the host alone in the dipole's cell, with a search for lower electronic states, in our DFT code (576 atoms): 116 s on one H100.", "r²SCAN relaxation of carriers that the clean core traps, in the dipole's cell, with a search for lower electronic states, in our DFT code, 6 runs (576 atoms): 145 to 476 s each on one H100.", "HSE06 single point of carriers that the clean core traps, in the dipole's cell, with a search for lower electronic states, in our DFT code, 3 runs (576 atoms): 125 to 128 s each on one H100.", "dielectric-dependent r²SCAN hybrid single point of the defect in the dipole's cell, with a search for lower electronic states, in our DFT code (576 atoms): 182 s on one H100.", "dielectric-dependent r²SCAN hybrid single point of the host alone in the dipole's cell, with a search for lower electronic states, in our DFT code (576 atoms): 153 s on one H100.", "r²SCAN relaxation of the host alone in the perfect supercell, with a search for lower electronic states, in our DFT code (576 atoms): 46 s on one H100.", "r²SCAN relaxation of the defect in the perfect supercell, with a search for lower electronic states, in our DFT code, 7 runs (576 atoms): 73 to 548 s each on one H100.", "HSE06 single point of the defect in the perfect supercell, with a search for lower electronic states, in our DFT code, 4 runs (576 atoms): 151 to 304 s each on one H100.", "HSE06 single point of the host alone in the perfect supercell, with a search for lower electronic states, in our DFT code (576 atoms): 111 s on one H200.", "dielectric-dependent r²SCAN hybrid single point of the defect in the perfect supercell, with a search for lower electronic states, in our DFT code (576 atoms): 174 s on one H100.", "dielectric-dependent r²SCAN hybrid single point of the host alone in the perfect supercell, with a search for lower electronic states, in our DFT code (576 atoms): 148 s on one H200."]}